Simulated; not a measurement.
{"formula": "CH5FO4PSc", "space_group": "P2_12_12_1", "property": "relaxed structure and formation energy", "method": {"name": "r²SCAN+rVV10", "program": "dft", "known_error": "On molecular and organic crystals with hydrogen in our tests, none with a Hubbard U, it put 14 formation energies 0.1 eV per atom below their measured enthalpies, and made volumes 5% too small, on average. Its competing phases and elements may have used any of our builds. Put on one zero, their energies agreed within 0.13 meV per atom in nine of ten, but about one magnetic run in fifty ended in another state."}, "notes": ["A learned potential took the relaxation's first steps, and DFT finished it. No distortion of lower symmetry was looked for, except any that an order of spins or orbitals brings, so the crystal may be unstable against one.", "The hull is built from a list of measured and predicted phases of these elements, in the same method. Most of those were relaxed by a learned potential and then loosely by DFT, which in a few left the potential's cell as it was.", "In our tests the cohesive energies of 22 transition metals missed by 0.4 eV per atom on average, and a compound carries its elements' errors in proportion.", "The formation energy leaves out zero-point energy, which matters with so much hydrogen.", "The groups are judged by their atoms' distances, and leave out bonds to metals.", "A label such as H1 counts that element's sites, in the structure's order.", "Our list of phases has no other structure of this formula, so none was compared.", "The gap in r²SCAN+rVV10 is typically 20 to 30% too narrow, by our tests."], "structure": {"cell": {"a": 7.41, "b": 8.061, "c": 8.557}, "sites": [["Sc", "4a", 0.1358, 0.2427, 0.482], ["H", "4a", 0.0311, 0.0176, 0.2425], ["H", "4a", 0.0548, 0.1864, 0.9329], ["H", "4a", 0.1823, 0.3161, 0.0606], ["H", "4a", 0.2131, 0.7789, 0.3965], ["H", "4a", 0.2413, 0.0343, 0.2175], ["C", "4a", 0.1628, 0.2782, 0.9393], ["P", "4a", 0.1098, 0.4554, 0.8235], ["O", "4a", 0.0631, 0.0356, 0.611], ["O", "4a", 0.0733, 0.4036, 0.6549], ["O", "4a", 0.1383, 0.0752, 0.2789], ["O", "4a", 0.2293, 0.4243, 0.3329], ["F", "4a", 0.121, 0.7819, 0.0873]], "relaxed_in": "r²SCAN+rVV10", "before_relaxation": {"source": "a measured one from the Crystallography Open Database", "space_group": "P2_12_12_1", "cell": {"a": 7.532, "b": 8.081, "c": 8.721}, "sites": [["Sc", "4a", 0.1321, 0.2455, 0.4906], ["H", "4a", 0.044, 0.015, 0.245], ["H", "4a", 0.0594, 0.2034, 0.9373], ["H", "4a", 0.1719, 0.3157, 0.0531], ["H", "4a", 0.2317, 0.7731, 0.4118], ["H", "4a", 0.246, 0.041, 0.229], ["C", "4a", 0.1588, 0.2811, 0.946], ["P", "4a", 0.1168, 0.4576, 0.8295], ["O", "4a", 0.0553, 0.0397, 0.6139], ["O", "4a", 0.0912, 0.4038, 0.6642], ["O", "4a", 0.1433, 0.0767, 0.2902], ["O", "4a", 0.2246, 0.4251, 0.3435], ["F", "4a", 0.1202, 0.7943, 0.0739]]}}, "values": {"formation_energy_eV_per_atom": -1.835, "energy_above_hull_meV_per_atom": 32, "cohesive_energy_eV_per_atom": 4.87, "band_gap_eV": 5.49, "gap_is_direct": true, "least_direct_gap_eV": 5.49, "density_g_per_cm3": 2.29, "volume_Å3_per_atom": 9.83, "magnetic_order": "none", "covalent_groups_of_non_metals_per_formula_unit": {"H2O": 1, "CH3O3P": 1}, "dimensions_of_bonding": 3, "is_polar": false, "nearest_neighbours_Å": {"H–O": 0.97, "H–C": 1.09, "P–O": 1.53, "Sc–F": 2.02}, "neighbours": {"Sc": "2 F at 2.02 Å and 4 O at 2.02 to 2.20 Å [ScF₂O₄ octahedron, angles 83 to 107°]", "H1": "1 O at 0.97 Å, facing 1 O at 2.17 Å (O–H···O 171°)", "H2, H3 and H4": "1 C at 1.09 Å", "H5": "1 O at 0.98 Å, facing 1 O at 1.80 Å (O–H···O 177°)", "C": "3 H at 1.09 Å and 1 P at 1.78 Å", "P": "3 O (1 at 1.53 and 2 at 1.54 Å) and 1 C at 1.78 Å", "O1, O2 and O4": "1 P at 1.53 to 1.54 Å and 1 Sc at 2.02 to 2.07 Å (P–O–Sc 138 to 146°)", "O3": "2 H at 0.97 and 0.98 Å (108° apart) and 1 Sc at 2.20 Å", "F": "2 Sc at 2.02 Å (134° apart)"}, "shortest_distances_of_other_pairs_Å": {"Sc–Sc": 3.72}, "lowest_mixture_of_other_formulas": [{"formula": "CH4", "space_group": "I-43m", "share_of_atoms": 0.385, "formation_energy_eV_per_atom": -0.258, "structure_is_from": "the Materials Project"}, {"formula": "ScPO4", "space_group": "I4_1/amd", "share_of_atoms": 0.288, "formation_energy_eV_per_atom": -3.225, "structure_is_from": "the Materials Project"}, {"formula": "(H3PO4)2·H2O", "space_group": "P2_1/c", "share_of_atoms": 0.183, "formation_energy_eV_per_atom": -1.559, "structure_is_from": "the Materials Project"}, {"formula": "ScF3", "space_group": "Pnma", "share_of_atoms": 0.096, "formation_energy_eV_per_atom": -4.28, "structure_is_from": "the Materials Project"}, {"formula": "ScP2O6F", "space_group": "I-42d", "share_of_atoms": 0.048, "formation_energy_eV_per_atom": -2.935, "structure_is_from": "our own calculations"}], "energy_above_that_mixture_meV_per_atom": 32}, "measured": ["Measured at 93 K: a = 7.532 Å, b = 8.081 Å and c = 8.721 Å (Miller et al., Dalton transactions, 2005; COD 7000087). The relaxed volume is 3.7% smaller. In the measured cell, the relaxed fractional coordinates put every atom within 0.20 Å of its measured place.", "Measured: volume 10.21 Å³/atom (93 K, diffraction)."], "notes_on_the_results": {"notes": ["Through its 4 O and 2 F, Sc shares corners with 2 Sc (Sc–F–Sc 134°) and 3 P. Through its 1 C and 3 O, P shares corners with 3 Sc.", "The formation energy is relative to hcp Sc (ferromagnetic in r²SCAN+rVV10, unlike the real metal; the moments lower that metal by about 40 meV per Sc atom), H₂ molecules, graphite, black P (measured enthalpies usually start from red P or else from white P, which lies higher), O₂ molecules and F₂ molecules.", "The ScF₃ in the mixture lies 9 meV per atom below a measured form, which is in space group Pm-3m (COD 4127282).", "The relaxed crystal is itself among the listed phases, and the Materials Project or the COD lists a sample in its space group.", "No moments survive from a start with parallel spins.", "The band gap is direct, at Γ."]}, "run_times": {"relaxation_and_ground_state": ["The learned potential PET-MAD, first guess at the structure, which DFT may not use (52 atoms): 20 s on 4 vCPUs (AMD EPYC).", "r²SCAN+rVV10 single point, 2 runs (52 atoms): 21 s (3×3×3 k-mesh, spin-polarised) and 27 s (96 k-points) on 16 vCPUs (AMD EPYC).", "r²SCAN+rVV10 relaxation (52 atoms, 3×3×3 k-mesh, 9 steps): 32 s on 16 vCPUs (AMD EPYC).", "r²SCAN+rVV10 single point with band energies, 2 runs (52 atoms, 3×3×3 k-mesh): 16 s (bands at 5 k-points) and 40 s (bands at 60 k-points) on 16 vCPUs (AMD EPYC).", "Together these used 38 vCPU-minutes."]}}